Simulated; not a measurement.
{"formula": "Ba4IrAuBr2", "space_group": "P2/m", "property": "plasma frequency and Fermi velocity", "method": {"name": "r²SCAN+rVV10", "program": "The DFT code and BoltzTraP2 26.3.1", "known_error": "In our tests on 28 metals, its plasma frequencies missed the measured ones by 13% in the median and were mostly too high, most of all in the magnets Fe and FeSn, at 1.7 and 2.6 times the measured."}, "notes": ["BoltzTraP2 interpolated the bands from 546 irreducible k-points. The sums over the Fermi surface are at 300 K, without spin–orbit coupling. The plasma frequency is Drude's, unscreened. All electrons are taken to have one mean free path λ, which isn't calculated. Correlations that make electrons heavier are left out."], "structure": {"cell": {"a": 7.807, "b": 4.498, "c": 8.532, "beta": 107.2}, "sites": [["Ba", "2m", 0.241, 0, 0.7805], ["Ba", "2n", 0.2239, 0.5, 0.2128], ["Ir", "1a", 0, 0, 0], ["Au", "1e", 0.5, 0.5, 0], ["Br", "1f", 0, 0.5, 0.5], ["Br", "1g", 0.5, 0, 0.5]], "relaxed_in": "r²SCAN+rVV10", "starting_structure": "a calculated one from the Alexandria database"}, "values": {"plasma_frequency_eV": 2.65, "rms_fermi_velocity_1e5_m_per_s": 3.83, "resistivity_times_mean_free_path_1e-16_ohm_m2": 28.1, "lowest_plasma_frequency_eV": 1.38, "highest_plasma_frequency_eV": 3.2, "resistivity_times_mean_free_path_along_best_axis_1e-16_ohm_m2": 20.5, "resistivity_times_mean_free_path_along_worst_axis_1e-16_ohm_m2": 84.1}, "ground_state": {"method": "r²SCAN+rVV10", "program": "dft", "energy_above_hull_meV_per_atom": 28, "magnetic_order": "none"}, "notes_on_the_results": {"notes": ["The plasma frequency is 3.20 eV along b, 3.00 along a and 1.38 normal to the ab plane, with a root mean square of 2.65. On their own k-mesh, these sums have 0.66 states per eV and atom at the Fermi level.", "The resistivity times λ is 20.5 × 10⁻¹⁶ Ω m² along b, 21.7 along a and 84.1 normal to the ab plane, with a harmonic mean of 28.1."]}, "run_times": {"this_property": ["r²SCAN+rVV10 single point with band energies, 5 runs (8 atoms, 168 k-points): from 11 s (bands at 80 k-points) to 36 s (bands at 320 k-points) on 16 vCPUs (Intel Xeon), summing to 1.8 min.", "BoltzTraP2, band interpolation and Boltzmann transport, 3 runs (8 atoms, 3 bands): from 2 s (80 irreducible k-points) to 3 s (215 irreducible k-points) on 4 vCPUs, summing to 7 s.", "Together these used 30 vCPU-minutes."]}}